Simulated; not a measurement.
{"formula": "CsLiIn2Cl8", "space_group": "R-3", "property": "orbital make-up of the electronic states", "method": {"name": "r²SCAN+rVV10, with Löwdin's projections of the states", "program": "our DFT code", "known_error": "In our tests on 61 crystals, our DFT code and VASP agreed within 0.05 eV on a centre and 1 point on a share nine times in ten, but another choice of orbitals often changes a share by 10 to 60% of itself, and typically moves a centre by 0.1 eV, or by 0.3 for an early metal's d and 0.7 for a metal's p."}, "notes": ["Our DFT code projects the states on free atoms' orbitals, made orthogonal by Löwdin's method, and our own script averages over energy, so counts and shares are approximate.", "A shell's centre is the mean energy of the middle 80% of its filled states, over all its element's atoms, and its marks are the means around their 10% and 90% points. Its count includes its share of the bonds, so a formally empty shell has one too.", "Energies are from the valence-band top, and states are counted down to −17 eV. A shell may have gaps between its marks, so its centre is a mean and needn't be a level. Weight in a distant band can pull a mark far out, and the centre too.", "The shares of the highest filled and the lowest empty state are means over any states that are degenerate with them. Those within 0.3 eV can differ, since a flatter band nearby can outweigh that state.", "The rest of the states lies in shells that aren't named, such as most elements' outer s, or in no orbital, as between the atoms. Most metals' empty p shells aren't projected on, so their neighbours' counts and shares take in part of that weight.", "The empty d shell of Cs isn't projected on, so the other atoms' shares take in part of that weight.", "These states are calculated without spin–orbit coupling, which would split Cs 5p and In 5p.", "The remaining notes are on the crystal's structure and ground state.", "The gap of a halide in r²SCAN+rVV10 is typically 25 to 35% too narrow, by our tests."], "structure": {"cell": {"a": 6.467, "c": 27.171}, "sites": [["Cs", "3a", 0, 0, 0], ["Li", "3b", 0, 0, 0.5], ["In", "6c", 0, 0, 0.2424], ["Cl", "6c", 0, 0, 0.3302], ["Cl", "18f", -0.0039, 0.3537, 0.2202]], "relaxed_in": "r²SCAN+rVV10", "starting_structure": "a calculated one from the Alexandria database"}, "values": {"filled_shells": {"Cs 5p": {"electrons_per_atom": 6.0, "centre_eV": -5.68, "lower_mark_eV": -5.7, "upper_mark_eV": -5.5}, "In 5s": {"electrons_per_atom": 0.8, "centre_eV": -5.88, "lower_mark_eV": -13.8, "upper_mark_eV": -4.1}, "In 5p": {"electrons_per_atom": 1.4, "centre_eV": null, "lower_mark_eV": null, "upper_mark_eV": -1.4}, "Cl 3p": {"electrons_per_atom": 5.5, "centre_eV": -1.13, "lower_mark_eV": -3.0, "upper_mark_eV": -0.2}}, "shares_within_0.3_eV_of_the_valence_band_top_percent": {"Cl 3p": 99, "the rest": 1}, "shares_within_0.3_eV_of_the_conduction_band_bottom_percent": {"In 5s": 42, "Cl 3p": 30, "In 5p": 2, "the rest": 27}, "shares_of_the_highest_filled_state_percent": {"Cl 3p": 98, "the rest": 2}, "shares_of_the_lowest_empty_state_percent": {"In 5s": 39, "Cl 3p": 26, "In 5p": 2, "the rest": 33}}, "ground_state": {"method": "r²SCAN+rVV10", "program": "our DFT code", "energy_above_hull_meV_per_atom": 50, "magnetic_order": "none"}, "notes_on_the_results": {"notes": ["Part of In 5p lies far down, among the s bands, which pull its lower mark down to −14.3 eV, and can pull its centre too, which comes out at −6.06 eV, so neither is given as a value.", "The highest energy at which Cs 5p holds most of the states is −5.57 eV, and the next band begins 1.20 eV above that."]}, "run_times": {"this_property": ["Our DFT code, r²SCAN+rVV10 single point with density of states (12 atoms, 5×5×5 k-mesh, 10×10×10 k-mesh for the density of states): 36 s on 16 vCPUs (Intel Xeon)."]}}